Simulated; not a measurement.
{"formula": "Rb2HgSnTe4", "space_group": "I-42m", "property": "large polarons", "method": {"name": "r²SCAN+rVV10, by Fröhlich's model and Feynman's solution of it, from the band masses, the Born charges and the vibrations at Γ, with the response to a field in r²SCAN", "program": "dft", "known_error": "In our tests on six simple semiconductors and halides, the electrons' coupling lay within 20% of the value that follows from measurements in five (listed by Devreese, arXiv:cond-mat/0004497) and was half of it in CuCl (whose measured phonon we took from memory), and holes, edges of d or f bands and compounds of Pb, Bi or Po weren't tested."}, "notes": ["Spin–orbit coupling is left out. Where an edge is made of the levels of Hg or Sn or Te, other than s levels, it can change that carrier's mass severalfold, and the other values change with the mass.", "Masses are in electron masses, at the polar phonons' energy from each band edge, and α is the Fröhlich coupling. The model leaves out short-range forces, which can trap a carrier whatever its α.", "Here k is in the reciprocal vectors of the cell that is given.", "The remaining notes are on the crystal's structure and ground state.", "Without spin–orbit coupling, a narrow gap in r²SCAN+rVV10 of a compound of Sb, Te, Hg or Tl can be too wide as well as too narrow.", "With spin–orbit coupling a gap in r²SCAN+rVV10 is usually too narrow, so it needn't be nearer the real one than the gap without."], "caution": "Some of these results are doubtful; see the notes after them.", "values": {"electron_frohlich_coupling": 0.728, "electron_polaron_binding_meV": 11, "electron_polaron_mass_m_e": 0.31, "hole_frohlich_coupling": 1.32, "hole_polaron_binding_meV": 21, "hole_polaron_mass_m_e": 1.1, "mean_longitudinal_polar_phonon_meV": 15}, "structure": {"cell": {"a": 8.789, "c": 7.418}, "sites": [["Rb", "4c", 0, 0.5, 0], ["Hg", "2a", 0, 0, 0], ["Sn", "2b", 0, 0, 0.5], ["Te", "8i", 0.1726, 0.1726, 0.2615]], "relaxed_in": "r²SCAN+rVV10", "starting_structure": "a measured one from the Crystallography Open Database"}, "ground_state": {"method": "r²SCAN+rVV10", "program": "dft", "energy_above_hull_meV_per_atom": 0, "magnetic_order": "none"}, "notes_on_the_results": {"notes": ["ε∞ is 7.48 and ε₀ is 11.3, and 1/ε∞ − 1/ε₀, as a mean over directions, is 0.0459. The longitudinal polar modes that screen most lie between 10 and 24 meV.", "Electrons, at the zone-boundary point k = (1, 0, 0): the conductivity mass is 0.28, and α uses ⟨√m⟩² = 0.28. Summed over the polar modes, α is 0.73, and with a mean phonon of 15 meV the length √(ħ/2mω) is 30.0 Å. The polaron is bound by 11.2 meV, and its mass is 0.31.", "Holes, at a point near k = (0.17, 0.17, 0): the conductivity mass is 0.79, and α uses ⟨√m⟩² = 0.90. Summed over the polar modes, α is 1.32, and with a mean phonon of 15 meV the length √(ħ/2mω) is 16.6 Å. The polaron is bound by 20.5 meV, and its mass is 1.1. With the band's anisotropy, the coupling is taken to add to the polaron's mass as α = 1.57 would in a round band. By direction and band, the masses run from about 0.41 to 2.3 or more, so one mass stands for them only roughly.", "With so narrow a calculated gap, ε∞ and a light band's mass can be far off, and the polarons' values with them."]}, "run_times": {"this_property": ["r²SCAN+rVV10 finite-difference Γ-point phonons with their ground state (8 atoms, 5×5×5 k-mesh): 59 s on 16 vCPUs (AMD EPYC).", "r²SCAN DFPT permittivity and Born charges with their ground state (8 atoms, 5×5×5 k-mesh, further k-points of its own for the field's response): 29 s on 16 vCPUs (AMD EPYC).", "r²SCAN+rVV10 single point with band energies (8 atoms, 32 k-points, bands at 49 k-points): 23 s on 4 vCPUs (AMD EPYC).", "r²SCAN+rVV10 single point with band energies (8 atoms, 32 k-points, bands at 92 k-points): 12 s on 16 vCPUs (AMD EPYC).", "Together these used 28 vCPU-minutes."]}}